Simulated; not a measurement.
{"formula": "CaAg4Al", "space_group": "Cmmm", "property": "plasma frequency and Fermi velocity", "method": {"name": "r²SCAN", "program": "The DFT code and BoltzTraP2 26.3.1", "known_error": "In our tests on 28 metals, its plasma frequencies missed the measured ones by 13% in the median and were mostly too high, most of all in the magnets Fe and FeSn, at 1.7 and 2.6 times the measured."}, "notes": ["BoltzTraP2 interpolated the bands from 722 irreducible k-points. The sums over the Fermi surface are at 300 K, without spin–orbit coupling. The plasma frequency is Drude's, unscreened. All electrons are taken to have one mean free path λ, which isn't calculated. Correlations that make electrons heavier are left out."], "values": {"plasma_frequency_eV": 6.59, "rms_fermi_velocity_1e5_m_per_s": 9.14, "resistivity_times_mean_free_path_1e-16_ohm_m2": 11.3, "lowest_plasma_frequency_eV": 5.36, "highest_plasma_frequency_eV": 7.39, "resistivity_times_mean_free_path_along_best_axis_1e-16_ohm_m2": 9.24, "resistivity_times_mean_free_path_along_worst_axis_1e-16_ohm_m2": 16.1}, "structure": {"cell": {"a": 5.691, "b": 9.227, "c": 4.582}, "sites": [["Ca", "2a", 0, 0, 0], ["Ag", "4f", 0.25, 0.25, 0.5], ["Ag", "4i", 0, 0.3443, 0], ["Al", "2c", 0.5, 0, 0.5]], "relaxed_in": "r²SCAN", "starting_structure": "a calculated one, made by putting other elements into a structure from the Materials Project or the Crystallography Open Database and relaxing it with the learned potential PET-OMat"}, "ground_state": {"method": "r²SCAN", "program": "dft", "energy_above_hull_meV_per_atom": 0, "magnetic_order": "none"}, "notes_on_the_results": {"notes": ["The plasma frequency is 7.39 eV along c, 6.84 along b and 5.36 along a, with a root mean square of 6.59. On their own k-mesh, these sums have 0.40 states per eV and atom at the Fermi level.", "The resistivity times λ is 9.24 × 10⁻¹⁶ Ω m² along c, 10.6 along b and 16.1 along a, with a harmonic mean of 11.3."]}, "run_times": {"this_property": ["r²SCAN single point with band energies (6 atoms, 360 k-points, bands at 112 k-points): 17 s on 4 vCPUs (AMD EPYC).", "r²SCAN single point with band energies, 4 runs (6 atoms, 360 k-points): from 10 s (bands at 283 k-points) to 13 s (bands at 320 k-points) on 16 vCPUs (AMD EPYC), summing to 45 s.", "BoltzTraP2, band interpolation and Boltzmann transport, 3 runs (6 atoms, 4 bands): from 8 s (112 irreducible k-points) to 12 s (722 irreducible k-points) on 4 vCPUs (Intel Xeon), summing to 30 s.", "Together these used 15 vCPU-minutes."]}}